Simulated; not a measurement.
{"formula": "CaCu6Al6", "space_group": "Immm", "property": "optical response and colour of a metal", "method": {"name": "r²SCAN", "program": "dft", "known_error": "In our tests on 21 metals, its reflectance near 633 nm missed the measured one by 4 percentage points in the median, but by 19 to 28 in copper, TiN and AuAl₂, and in an earlier test by 38 in VN."}, "notes": ["The spectrum is that of independent particles, without local fields or spin–orbit coupling. The free electrons' damping isn't calculated, but taken as 0.1 eV. The transitions between bands are smeared by 0.1 eV, and their lifetimes, which would smooth peaks and dips, are left out.", "A reflectance is a flat surface's at normal incidence, and the colour is that of its mirror reflection in daylight. They and ε are means over polarisations. The film is free-standing and has that mean ε, and the sunlight is AM1.5G. The sphere is far smaller than the wavelength, and a value for a range is a mean over photon energy. The dip is the lowest clear local minimum from 390 to 750 nm, and its place is only rough.", "r²SCAN puts the filled d bands of Cu too high, so any transitions from them begin too low, in a true metal by some tenths of an eV.", "The lowest plasmon is taken as the first energy at which ε₁ rises through zero with an ε₂ under 2, or under 5 if that zero is sharp. The strongest peak of energy loss can lie far higher. Over 8 eV ε₁ often grazes zero, so the plasmon can be many eV wide, and another zero could have counted. Its energy hasn't been tested against measurement."], "structure": {"cell": {"a": 5.004, "b": 8.57, "c": 8.699}, "sites": [["Ca", "2a", 0, 0, 0], ["Cu", "4h", 0, 0.2675, 0.5], ["Cu", "8k", 0.25, 0.25, 0.25], ["Al", "4g", 0, 0.3472, 0], ["Al", "4i", 0, 0, 0.3498], ["Al", "4j", 0.5, 0, 0.204]], "relaxed_in": "r²SCAN", "starting_structure": "a calculated one from the Alexandria database"}, "values": {"unscreened_plasma_energy_of_free_electrons_eV": 5.16, "least_unscreened_plasma_energy_over_polarisations_eV": 4.72, "polarisation_of_plasmon_and_onset": "along a", "lowest_plasmon_eV": 15.42, "interband_onset_eV": null, "reflectance_percent": {"450 nm": 58, "550 nm": 58, "633 nm": 59, "650 nm": 60}, "permittivity_at_633_nm": {"ε1": -4.2, "ε2": 19}, "dip_in_reflectance": {"wavelength_nm": 480, "reflectance_percent": 56}, "interband_ε2": {"0.5 eV": 86, "0.75 eV": 48, "1 eV": 42, "1.25 eV": 34, "1.5 eV": 27, "2 eV": 19, "3 eV": 17, "5 eV": 6.4}, "plasmonic_quality_−ε1/ε2_at_633_nm": 0.23, "colour_CIELAB": {"L*": 81, "a*": 1, "b*": 0, "C*": 1}, "sunlight_absorbed_by_an_opaque_piece_percent": 33, "daylight_through_a_10_nm_film_percent": 21, "width_of_hyperbolic_range_eV": 0.0, "absorption_of_a_small_sphere_in_water_um2_per_um3": {"400 to 700 nm": 14, "700 to 1350 nm": 4.0}, "mean_interband_ε2_from_800_to_2500_nm": 43}, "ground_state": {"method": "r²SCAN", "program": "dft", "energy_above_hull_meV_per_atom": 12, "magnetic_order": "none"}, "notes_on_the_results": {"notes": ["The free electrons' plasma energy is 5.16 eV (5.9 along a, 4.8 along b and 4.7 along c). The plasmon is given for light polarised along a, where the crystal conducts best. With the transitions between bands, the lowest plasmon lies at 15.42 eV, where that polarisation's ε₁ rises through zero and ε₂, with the free electrons' part, is 0.62.", "For light polarised along a, the ε₂ of the transitions between bands is already over 1 at 0.3 eV, the lowest energy that is looked at, so no onset is given. A clear window, in which it stays under 1 just above the plasmon, is looked for only where the plasmon lies under 5 eV.", "At 633 nm, by axis, ε is −6.3 + 15i along a, 2.0 + 25i along b and −8.2 + 16i along c. Depending on the polarisation, it reflects 59% along a, 56% along b and 62% along c, a contrast of 7 points by the unrounded values.", "The absorption of a small sphere of it in water has no strong, clear peak between 0.5 and 5 eV, but rises to 80 μm² per μm³ by 5 eV. The sphere's plasmon needs ε₁ near −3.5 and a small ε₂.", "From 1.87 eV to 2.18 eV, ε₁ is negative for one polarisation and positive for another. But to count as hyperbolic it has to be larger in size than ε₂ in both, and no such range is 0.05 eV wide. Within that stretch it comes nearest at 2.00 eV, where ε is −5.4 + 15i along a, 2.3 + 25i along b and −7.2 + 16i along c."]}, "run_times": {"this_property": ["r²SCAN single point with independent-particle optics (13 atoms, 320 k-points, 80-point k-mesh for the optics, 137 bands, k·p interpolation between the k-points): 77 s on 4 vCPUs (AMD EPYC)."]}}